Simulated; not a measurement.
{"title": "On bare rutile SnO₂(110), one Sn atom takes 3 OiPr", "sort": "removal by an acid", "process": "A model of a step in thermal atomic layer etching. Materials and reagents are varied systematically, so this pair needn't be a known or workable etch.", "surface": "bare rutile SnO₂(110). The reacting atom is one of the top Sn atoms, chosen for its low coordination. It starts with 5 O as neighbours.", "notation": "Each energy is that of its equation's right side less the left, so it's negative where energy is released. What isn't in square brackets is a gas. OiPr is isopropoxide.", "series": [{"series": "On oxides, a metal atom takes 3 OiPr", "what_changes": "the surface", "here": "bare rutile SnO₂(110)"}, {"series": "On the (110) face of a rutile dioxide, a metal atom takes 3 OiPr", "what_changes": "the compound", "here": "SnO₂"}, {"series": "On bare rutile SnO₂(110), one Sn atom takes 3 of an anionic ligand", "what_changes": "the ligand", "here": "OiPr"}, {"series": "On bare rutile SnO₂(110), one Sn atom takes one OiPr after another", "what_changes": "their number", "here": 3}], "method": {"slab": "The slab was cut from the bulk crystal, with 4 trilayers, of which the lowest 2 are held. Its back is bare and relaxed. For this record DFT relaxed all but the 72 held atoms of the slab's 144 (Sn₄₈O₉₆), in a periodic cell of 11.71 by 11.71 Å at 70° (1.29 nm²) that is 32.5 Å high.", "dft": "Plane-wave PAW DFT in our DFT code, with a cutoff of 570 eV (around which the plane waves fade out), the Γ point alone, Gaussian smearing of 0.02 eV and a dipole correction. Each gas is one molecule in a box, at the same cutoff. Structures were converged on r²SCAN+rVV10's own forces, to 0.03 eV/Å unless a doubt says otherwise, by our optimiser, in which a learned potential only chooses the next point. Each energy is then a single point with a search for lower electronic states, magnetic ones included. The values in HSE06-D3(BJ), rev-vdW-DF2, RPBE and ωB97M-V are such single points on r²SCAN+rVV10's structures, and not those methods' own minima or saddles. RPBE has no dispersion term, so can put a state that dispersion binds, as it does a large adsorbed molecule, far too high.", "search": "Each changed surface was searched with the potential PET-MAD-S 1.6, learned from r²SCAN without spin, with D3(BJ) added, in 528 relaxations from random starts, short hot dynamics, ligands placed anew, hops of anions and hops of protons. Only forms in which every ligand is whole and bonded to the reacting atom, and no other metal atom has moved by over 1.6 Å, were counted. Those counts include a deeper search, from new starts and with more moves of anions, for the surface with 2 OiPr on its Sn atom and 2 H on its O atoms and the surface with 3 OiPr on its Sn atom and 3 H on its O atoms. More starts were then made from these states' forms and their relatives' (with other ligands, or more or fewer, on this slab or a like one), and most were first relaxed and ranked with a second learned potential. Such a start led DFT to the given form of [the surface with 2 OiPr on its Sn atom and 2 H on its O atoms] and [the surface with 3 OiPr on its Sn atom and 3 H on its O atoms]. This record's counts and times leave out that ranking, and the starts that weren't kept. Molecules' shapes and spins were searched with the learned potential OrbMol-v2. DFT relaxed the lowest one or few of each, and its own lowest is given. A lower form may exist."}, "known_errors": ["This sort missed our check against whether acetylacetone etches oxide powders continuously, a little or not at all, which tests only an order. Over 9 cases, the energy of an atom's whole removal from one flat face in r²SCAN+rVV10 put 7 of 20 like pairs (35%) in the measured order, where the mark was 75% and chance gives 50%. So these energies alone don't tell which oxides an acid etches. No other acid was tested. Split afterwards, 4 of 6 pairs of one valence were right, but only 3 of the other 14. The likely reason is that these energies lack the entropy of the gas that is used up, and so favour a metal that takes more ligands.", "A search with twice the effort and another seed led DFT to a form of one of the changed surfaces over 0.1 eV lower in 11 of 46 repeated cases (by up to 1.33 eV). Those repeats were made without any deeper search. On halides, slabs with 1.5 to 2.1 times the atoms changed 12 cases' energies by 0.076 eV on average (2.1% of their mean size), and by at most 0.22. VASP, on the same structures and where it found the same total moments, changed 26 cases' energies by 0.035 eV on average (1.3% of their mean size), and by at most 0.18. A finer k-mesh changed 24 cases' energies by 0.007 eV on average (0.2% of their mean size), and by at most 0.08.", "With two or more ligands on the atom, one search alone can miss a far lower form. ", "Molecules and crystals passed our check of the changes between like cases, against measured or tabulated enthalpies, which include the vibrations that these energies lack. r²SCAN+rVV10's mean errors, with their shares of the enthalpies' mean size, were 0.17 eV (5%) for 19 sublimations of halides, 0.10 eV (9%) for 13 gaseous dimers and adducts, 0.31 eV (33%) for 9 gas reactions that each exchange two to four F for Cl (half of it from InF₃ alone) and 0.33 eV (35%) for 4 reactions that form gaseous acetylacetonates. In the first two groups its values mostly lie above the enthalpies. On r²SCAN+rVV10's structures the four shares were 4, 8, 50 and 52% in HSE06-D3(BJ); 11, 10, 39 and 46% in rev-vdW-DF2; 43, 42, 41 and 53% in RPBE; 4, 5, 35 and 24% in ωB97M-V.", "Energies are electronic ones, extrapolated to no smearing, with no zero-point, thermal or entropy terms and no spin–orbit coupling. They hold for this slab and coverage, and the slab's size wasn't varied for this case.", "These are differences between minima. No barrier was calculated, nor any decomposition of the ligands, and each gas is the one written molecule, though some would condense or form larger ones."], "doubts": ["Binding on this face changes with the number of layers. On the bare slab, split water is bound about 0.1 eV (6%) more weakly than with five or six."], "values": [{"quantity": "energy to take up the last ligand from its acid", "definition": "[the surface with 2 OiPr on its Sn atom and 2 H on its O atoms] + iPrOH → [the surface with 3 OiPr on its Sn atom and 3 H on its O atoms]", "eV": {"r²SCAN+rVV10": -1.89, "HSE06-D3(BJ)": -1.97, "rev-vdW-DF2": -1.42, "RPBE": -0.67, "ωB97M-V": -2.1}, "agreement": "The 4 methods with dispersion agree on the sign, and span 0.68 eV, or 36% of r²SCAN+rVV10's value. RPBE, without dispersion, has the same sign as r²SCAN+rVV10."}], "notes": ["In the search for the surface with 2 OiPr on its Sn atom and 2 H on its O atoms, the learned potential met a form 1.81 eV below the given one, in which a ligand was no longer bonded to the reacting atom, and which DFT didn't calculate. That form was passed over, so the state may be metastable.", "In the search for the surface with 3 OiPr on its Sn atom and 3 H on its O atoms, the learned potential met a form 2.20 eV below the given one, in which a ligand broke up or bonded to another atom than a metal's, and which DFT didn't calculate. That form was passed over, so the state may be metastable.", "With 3 OiPr, the Sn atom has moved 5.7 Å from its site, and is already partly removed."], "states": {"about": "All of these are r²SCAN+rVV10's, unless a key names another method. An atom's number is its place in the cell, and a bonded neighbour is any atom within about 1.3 times the sum of the covalent radii. A slab's gap and edges are those of the whole thin slab at its k-points, surface states and underside included, so they aren't the material's own. The dipole is the whole cell's, and is positive where its positive end is on top. Numbers differ from state to state. Positions are those of the reacting atom, its ligands and their bonded neighbours, or of the atoms around a vacancy, with the vacuum along +z.", "each": [{"state": "the starting surface", "formula": "Sn₄₈O₉₆", "bonded_neighbours_Å": {"Sn116": "O104 1.98, O127 2.05, O128 2.05, O134 2.05, O133 2.05"}, "bonds_that_tie_it_to_the_surface_Å": {"Sn116": [1.98, 2.05, 2.05, 2.05, 2.05]}, "bader_charges_e": {"Sn116": 2.53}, "gap_eV": {"r²SCAN+rVV10": 1.44, "HSE06-D3(BJ)": 2.43}, "band_edges_from_the_vacuum_eV": {"r²SCAN+rVV10": {"highest_filled": -7.84, "lowest_empty": -6.4}, "HSE06-D3(BJ)": {"highest_filled": -8.65, "lowest_empty": -6.22}}, "dipole_e_Å": -0.02, "positions_Å": "O104 12.41 4.58 15.33; Sn116 12.40 4.58 17.31; O127 10.38 4.69 17.60; O128 13.00 6.52 17.60; O133 11.81 2.64 17.60; O134 14.43 4.48 17.60"}, {"state": "the surface with 2 OiPr on its Sn atom and 2 H on its O atoms", "formula": "Sn₄₈C₆H₁₆O₉₈", "other_starts_relaxed_by_dft_lie_higher_by_eV": [0.05, 0.27, 0.33], "bonded_neighbours_Å": {"Sn116": "O147 1.98, O128 2.04, O127 2.13, O158 2.21, O143 2.23, O134 2.35", "H145": "O104 0.98", "H146": "O140 0.98"}, "bonds_that_tie_it_to_the_surface_Å": {"Sn116": [2.04, 2.13, 2.23, 2.35]}, "ligands'_bonds_to_metal_atoms_Å": ["OiPr: O147–Sn116 1.98", "OiPr: O158–Sn116 2.21, O158–Sn117 2.11"], "rise_from_its_starting_place_Å": 1.13, "bader_charges_e": {"Sn116": 2.5, "O147": -1.15, "O158": -1.21, "sum over the ligands": -1.17}, "gap_eV": {"r²SCAN+rVV10": 1.23, "HSE06-D3(BJ)": 2.22}, "dipole_e_Å": 0.67}, {"state": "the surface with 3 OiPr on its Sn atom and 3 H on its O atoms", "formula": "Sn₄₈C₉H₂₄O₉₉", "other_starts_relaxed_by_dft_lie_higher_by_eV": [1.0, 1.04, 1.07, 1.1], "bonded_neighbours_Å": {"Sn116": "O159 1.95, O148 2.09, O170 2.10, O141 2.12, O140 2.15, O131 2.17", "H145": "O143 0.97", "H146": "O133 0.97", "H147": "O104 0.98"}, "bonds_that_tie_it_to_the_surface_Å": {"Sn116": [2.12, 2.15, 2.17]}, "ligands'_bonds_to_metal_atoms_Å": ["OiPr: O148–Sn116 2.09, O148–Sn119 2.12", "OiPr: O159–Sn116 1.95", "OiPr: O170–Sn116 2.10, O170–Sn120 2.10"], "rise_from_its_starting_place_Å": 2.36, "bader_charges_e": {"Sn116": 2.54, "O148": -1.21, "O159": -1.16, "O170": -1.21, "sum over the ligands": -1.81}, "gap_eV": {"r²SCAN+rVV10": 1.39, "HSE06-D3(BJ)": 2.4}, "band_edges_from_the_vacuum_eV": {"r²SCAN+rVV10": {"highest_filled": -6.38, "lowest_empty": -4.99}, "HSE06-D3(BJ)": {"highest_filled": -7.2, "lowest_empty": -4.8}}, "dipole_e_Å": 0.92, "positions_Å": "O104 12.41 4.57 15.37; Sn116 16.58 1.42 19.68; Sn119 16.26 -1.00 17.43; Sn120 18.96 0.87 17.44; O131 16.83 1.04 17.55; O133 11.83 2.51 17.76; O140 14.62 1.73 18.85; O141 16.92 3.35 18.88; O143 18.14 -3.64 18.91; H145 18.62 -4.27 19.47; H146 12.26 3.39 17.81; H147 12.09 5.09 16.14; O148 16.25 -0.65 19.52; C149 15.67 -1.56 20.51; C150 14.33 -1.04 21.00; C151 16.66 -1.76 21.63; H152 15.54 -2.51 19.97; H153 13.60 -0.93 20.19; H154 14.45 -0.08 21.50; H155 13.92 -1.75 21.72; H156 17.62 -2.07 21.24; H157 16.29 -2.53 22.31; H158 16.78 -0.83 22.19; O159 16.36 1.70 21.59; C160 16.03 3.01 22.11; C161 16.36 2.97 23.58; C162 14.58 3.34 21.85; H163 16.66 3.76 21.61; H164 17.42 2.73 23.74; H165 15.76 2.21 24.08; H166 16.16 3.94 24.05; H167 13.93 2.60 22.31; H168 14.36 3.37 20.78; H169 14.34 4.32 22.27; O170 18.63 1.00 19.51; C171 19.71 1.23 20.48; C172 19.62 0.20 21.58; C173 19.67 2.66 20.99; H174 20.63 1.06 19.91; H175 20.48 0.31 22.24; H176 18.71 0.34 22.16; H177 19.65 -0.80 21.15; H178 18.75 2.83 21.55; H179 20.51 2.82 21.67; H180 19.73 3.40 20.19"}, {"state": "iPrOH", "formula": "C₃H₈O", "bonded_neighbours_Å": {"H1": "O2 0.96"}, "bader_charges_e": {"H1": 0.55, "O2": -1.11}}]}, "run_times": ["r²SCAN+rVV10 relaxation in our DFT code, with the learned potential PET-MAD choosing the steps, 11 runs (144 to 180 atoms): 77 to 305 s each on 16 vCPUs (AMD EPYC, AMD EPYC 9755, Intel Xeon, Intel Xeon 6975P-C).", "r²SCAN+rVV10 single point in our DFT code, with a search for lower electronic states, 11 runs (144 to 180 atoms): 75 to 275 s each on 16 vCPUs (AMD EPYC, AMD EPYC 9755, Intel Xeon, Intel Xeon 6975P-C).", "search for low forms with the learned potential PET-MAD and D3(BJ), 7 runs (147 to 180 atoms): 1,880 to 5,829 s each on 16 vCPUs (AMD EPYC, Intel Xeon).", "search for low forms with the learned potential PET-MAD and D3(BJ) (144 atoms): 1,638 s on 32 vCPUs (Intel Xeon).", "rev-vdW-DF2 single point in our DFT code, with a search for lower electronic states, 3 runs (144 to 180 atoms): 55 to 159 s each on 16 vCPUs (AMD EPYC, AMD EPYC 9755).", "RPBE single point in our DFT code, with a search for lower electronic states, 3 runs (144 to 180 atoms): 53 to 147 s each on 16 vCPUs (AMD EPYC, AMD EPYC 9755).", "HSE06-D3(BJ) single point in our DFT code, with a search for lower electronic states (144 atoms): 14 s on one H200.", "ωB97M-V single point in our DFT code, with a search for lower electronic states (144 atoms): 31 s on one H200.", "HSE06-D3(BJ) single point in our DFT code, with a search for lower electronic states, 2 runs (168 to 180 atoms): 20 to 21 s each on one H100.", "ωB97M-V single point in our DFT code, with a search for lower electronic states, 2 runs (168 to 180 atoms): 39 to 44 s each on one H100.", "search for a molecule's low forms with the learned potential OrbMol-v2 (12 atoms): 19 s on 8 vCPUs (AMD EPYC).", "r²SCAN+rVV10 relaxation of a molecule in our DFT code, with the learned potential OrbMol-v2 choosing the steps (12 atoms): 18 s on 16 vCPUs (AMD EPYC).", "r²SCAN+rVV10 single point of a molecule in our DFT code, with a search for lower electronic states (12 atoms): 40 s on 8 vCPUs (AMD EPYC).", "rev-vdW-DF2 single point of a molecule in our DFT code, with a search for lower electronic states (12 atoms): 24 s on 8 vCPUs (AMD EPYC).", "RPBE single point of a molecule in our DFT code, with a search for lower electronic states (12 atoms): 14 s on 8 vCPUs (AMD EPYC).", "HSE06-D3(BJ) single point of a molecule in our DFT code, with a search for lower electronic states (12 atoms): 32 s on 8 vCPUs (AMD EPYC).", "a run of our DFT code that needed more memory (12 atoms): 41 s on 8 vCPUs (AMD EPYC).", "ωB97M-V single point of a molecule in our DFT code, with a search for lower electronic states (12 atoms): 16 s on one H200."]}